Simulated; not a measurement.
{"series": "insertion in a surface bond, as the reaction changes (crystal: InN; face: (0001); cover of the other sites: H; at a surface In atom, with one top atom in four uncovered)", "what_changes": "the reaction", "about": "These values are gathered from the members' own records, and the series may have further members that aren't given here. A pair of members is compared in the methods that have both. The methods disagree on it if two put it in opposite orders, each by more than any stated margin, and it's otherwise too close to tell if one is within that margin. Signs are counted likewise. A percentage is null where the mean size is within the margin. Agreement between methods doesn't show that they're right.", "quantities": [{"quantity": "the barrier from the lowest earlier minimum on the surface to the saddle, in eV", "methods_and_checks": ["Plane-wave PAW DFT on slabs in the DFT code, with no zero-point terms. A learned potential proposed the structures, r²SCAN+rVV10 converged them, and any other method is a single point on those. This sort of step hasn't been checked against measurements. Where 17 of our saddles' energies from the gas were set against experiments, mostly for small molecules on silicon and metals, r²SCAN+rVV10 was off by 0.38 eV on average (70% of their mean size), and too low in 16. On the same structures the error was 0.30 eV (55%) in rev-vdW-DF2, 0.28 eV (51%) in RPBE. RPBE has no dispersion term, so can put a state that dispersion binds, as it does a large adsorbed molecule, far too high. The methods' agreement is therefore also counted without it."], "members": [{"member": "AlCH₃(g) + H* → AlH(CH₃)*", "note": "Its value was withheld."}, {"member": "GaCH₃(g) + H* → GaH(CH₃)*", "r²SCAN+rVV10": 0.96, "HSE06-D3(BJ)": 1.0, "rev-vdW-DF2": 0.87, "RPBE": 0.87}, {"member": "GaCl(g) + H* → GaHCl*", "r²SCAN+rVV10": 1.2, "HSE06-D3(BJ)": 1.33, "rev-vdW-DF2": 1.32, "RPBE": 1.15}, {"member": "GaH(g) + H* → GaH₂*", "note": "Its value was withheld."}, {"member": "InCH₃(g) + H* → InH(CH₃)*", "note": "No stable product was found."}, {"member": "SiH₂(g) + H* → SiH₃*", "note": "A path with no barrier was found."}], "agreement": {"margin": 0.03, "all methods but RPBE": {"on_each_member's_sign": {"agree": 2, "disagree": 0}, "on_each_pair's_order": {"agree": 1, "disagree": 0}}, "all methods": {"on_each_member's_sign": {"agree": 2, "disagree": 0}, "on_each_pair's_order": {"agree": 1, "disagree": 0}}, "HSE06-D3(BJ) against r²SCAN+rVV10": {"on_each_member's_sign": {"agree": 2, "disagree": 0}, "on_each_pair's_order": {"agree": 1, "disagree": 0}, "mean_difference": 0.085, "mean_absolute_difference_as_percent_of_the_mean_size": 7.9, "mean_absolute_difference_in_changes_between_members_as_percent_of_their_mean_size": 37.5}, "rev-vdW-DF2 against r²SCAN+rVV10": {"on_each_member's_sign": {"agree": 2, "disagree": 0}, "on_each_pair's_order": {"agree": 1, "disagree": 0}, "mean_difference": 0.015, "mean_absolute_difference_as_percent_of_the_mean_size": 9.7, "mean_absolute_difference_in_changes_between_members_as_percent_of_their_mean_size": 87.5}, "RPBE against r²SCAN+rVV10": {"on_each_member's_sign": {"agree": 2, "disagree": 0}, "on_each_pair's_order": {"agree": 1, "disagree": 0}, "mean_difference": -0.07, "mean_absolute_difference_as_percent_of_the_mean_size": 6.5, "mean_absolute_difference_in_changes_between_members_as_percent_of_their_mean_size": 16.7}}}, {"quantity": "the largest rise on the whole way from the reactants to the products, any desorption included, in eV", "methods_and_checks": ["Plane-wave PAW DFT on slabs in the DFT code, with no zero-point terms. A learned potential proposed the structures, r²SCAN+rVV10 converged them, and any other method is a single point on those. This sort of step hasn't been checked against measurements. Where 17 of our saddles' energies from the gas were set against experiments, mostly for small molecules on silicon and metals, r²SCAN+rVV10 was off by 0.38 eV on average (70% of their mean size), and too low in 16. On the same structures the error was 0.30 eV (55%) in rev-vdW-DF2, 0.28 eV (51%) in RPBE. RPBE has no dispersion term, so can put a state that dispersion binds, as it does a large adsorbed molecule, far too high. The methods' agreement is therefore also counted without it."], "members": [{"member": "AlCH₃(g) + H* → AlH(CH₃)*", "note": "Its value was withheld."}, {"member": "GaCH₃(g) + H* → GaH(CH₃)*", "r²SCAN+rVV10": 0.96, "HSE06-D3(BJ)": 1.0, "rev-vdW-DF2": 0.87, "RPBE": 0.87}, {"member": "GaCl(g) + H* → GaHCl*", "r²SCAN+rVV10": 1.2, "HSE06-D3(BJ)": 1.33, "rev-vdW-DF2": 1.32, "RPBE": 1.15}, {"member": "GaH(g) + H* → GaH₂*", "note": "Its value was withheld."}, {"member": "InCH₃(g) + H* → InH(CH₃)*", "note": "No stable product was found."}, {"member": "SiH₂(g) + H* → SiH₃*", "note": "A path with no barrier was found. The rise from the adsorbed complex is unknown."}], "agreement": {"margin": 0.03, "all methods but RPBE": {"on_each_member's_sign": {"agree": 2, "disagree": 0}, "on_each_pair's_order": {"agree": 1, "disagree": 0}}, "all methods": {"on_each_member's_sign": {"agree": 2, "disagree": 0}, "on_each_pair's_order": {"agree": 1, "disagree": 0}}, "HSE06-D3(BJ) against r²SCAN+rVV10": {"on_each_member's_sign": {"agree": 2, "disagree": 0}, "on_each_pair's_order": {"agree": 1, "disagree": 0}, "mean_difference": 0.085, "mean_absolute_difference_as_percent_of_the_mean_size": 7.9, "mean_absolute_difference_in_changes_between_members_as_percent_of_their_mean_size": 37.5}, "rev-vdW-DF2 against r²SCAN+rVV10": {"on_each_member's_sign": {"agree": 2, "disagree": 0}, "on_each_pair's_order": {"agree": 1, "disagree": 0}, "mean_difference": 0.015, "mean_absolute_difference_as_percent_of_the_mean_size": 9.7, "mean_absolute_difference_in_changes_between_members_as_percent_of_their_mean_size": 87.5}, "RPBE against r²SCAN+rVV10": {"on_each_member's_sign": {"agree": 2, "disagree": 0}, "on_each_pair's_order": {"agree": 1, "disagree": 0}, "mean_difference": -0.07, "mean_absolute_difference_as_percent_of_the_mean_size": 6.5, "mean_absolute_difference_in_changes_between_members_as_percent_of_their_mean_size": 16.7}}}, {"quantity": "the saddle's energy from the gas, in eV", "methods_and_checks": ["Plane-wave PAW DFT on slabs in the DFT code, with no zero-point terms. A learned potential proposed the structures, r²SCAN+rVV10 converged them, and any other method is a single point on those. This sort of step hasn't been checked against measurements. Where 17 of our saddles' energies from the gas were set against experiments, mostly for small molecules on silicon and metals, r²SCAN+rVV10 was off by 0.38 eV on average (70% of their mean size), and too low in 16. On the same structures the error was 0.30 eV (55%) in rev-vdW-DF2, 0.28 eV (51%) in RPBE. RPBE has no dispersion term, so can put a state that dispersion binds, as it does a large adsorbed molecule, far too high. The methods' agreement is therefore also counted without it."], "members": [{"member": "AlCH₃(g) + H* → AlH(CH₃)*", "note": "Its own record lists a doubt.", "r²SCAN+rVV10": -2.18, "HSE06-D3(BJ)": -2.06, "rev-vdW-DF2": -1.81, "RPBE": -1.09}, {"member": "GaCH₃(g) + H* → GaH(CH₃)*", "r²SCAN+rVV10": -1.64, "HSE06-D3(BJ)": -1.56, "rev-vdW-DF2": -1.29, "RPBE": -0.79}, {"member": "GaCl(g) + H* → GaHCl*", "r²SCAN+rVV10": -0.63, "HSE06-D3(BJ)": -0.6, "rev-vdW-DF2": -0.25, "RPBE": 0.2}, {"member": "GaH(g) + H* → GaH₂*", "note": "Its value was withheld."}, {"member": "InCH₃(g) + H* → InH(CH₃)*", "note": "No stable product was found."}, {"member": "SiH₂(g) + H* → SiH₃*", "note": "A path with no barrier was found."}], "agreement": {"margin": 0.03, "all methods but RPBE": {"on_each_member's_sign": {"agree": 3, "disagree": 0}, "on_each_pair's_order": {"agree": 3, "disagree": 0}}, "all methods": {"on_each_member's_sign": {"agree": 2, "disagree": 1}, "on_each_pair's_order": {"agree": 3, "disagree": 0}}, "HSE06-D3(BJ) against r²SCAN+rVV10": {"on_each_member's_sign": {"agree": 3, "disagree": 0}, "on_each_pair's_order": {"agree": 3, "disagree": 0}, "mean_difference": 0.0767, "mean_absolute_difference_as_percent_of_the_mean_size": 5.2, "mean_absolute_difference_in_changes_between_members_as_percent_of_their_mean_size": 5.8}, "rev-vdW-DF2 against r²SCAN+rVV10": {"on_each_member's_sign": {"agree": 3, "disagree": 0}, "on_each_pair's_order": {"agree": 3, "disagree": 0}, "mean_difference": 0.367, "mean_absolute_difference_as_percent_of_the_mean_size": 24.7, "mean_absolute_difference_in_changes_between_members_as_percent_of_their_mean_size": 1.9}, "RPBE against r²SCAN+rVV10": {"on_each_member's_sign": {"agree": 2, "disagree": 1}, "on_each_pair's_order": {"agree": 3, "disagree": 0}, "mean_difference": 0.923, "mean_absolute_difference_as_percent_of_the_mean_size": 62.2, "mean_absolute_difference_in_changes_between_members_as_percent_of_their_mean_size": 16.8}}}, {"quantity": "the adsorption energy, in eV", "methods_and_checks": ["Plane-wave PAW DFT on slabs in the DFT code, with no zero-point terms. A learned potential proposed the structures, r²SCAN+rVV10 converged them, and any other method is a single point on those. This sort of step hasn't been checked against measurements. Where 17 of our saddles' energies from the gas were set against experiments, mostly for small molecules on silicon and metals, r²SCAN+rVV10 was off by 0.38 eV on average (70% of their mean size), and too low in 16. On the same structures the error was 0.30 eV (55%) in rev-vdW-DF2, 0.28 eV (51%) in RPBE. RPBE has no dispersion term, so can put a state that dispersion binds, as it does a large adsorbed molecule, far too high. The methods' agreement is therefore also counted without it."], "members": [{"member": "AlCH₃(g) + H* → AlH(CH₃)*", "note": "Its value was withheld."}, {"member": "GaCH₃(g) + H* → GaH(CH₃)*", "r²SCAN+rVV10": -2.6, "HSE06-D3(BJ)": -2.56, "rev-vdW-DF2": -2.15, "RPBE": -1.66}, {"member": "GaCl(g) + H* → GaHCl*", "r²SCAN+rVV10": -1.84, "HSE06-D3(BJ)": -1.93, "rev-vdW-DF2": -1.57, "RPBE": -0.95}, {"member": "GaH(g) + H* → GaH₂*", "note": "Its own record lists a doubt. ", "r²SCAN+rVV10": -2.64, "HSE06-D3(BJ)": -2.57, "rev-vdW-DF2": -2.17, "RPBE": -1.73}, {"member": "InCH₃(g) + H* → InH(CH₃)*", "r²SCAN+rVV10": -2.39, "HSE06-D3(BJ)": -2.42, "rev-vdW-DF2": -1.99, "RPBE": -1.43, "ωB97M-V": -2.21}, {"member": "SiH₂(g) + H* → SiH₃*", "note": "Its value was withheld."}], "agreement": {"margin": 0.03, "all methods but RPBE": {"on_each_member's_sign": {"agree": 4, "disagree": 0}, "on_each_pair's_order": {"agree": 5, "disagree": 0, "too_close_to_tell": 1}}, "all methods": {"on_each_member's_sign": {"agree": 4, "disagree": 0}, "on_each_pair's_order": {"agree": 5, "disagree": 0, "too_close_to_tell": 1}}, "HSE06-D3(BJ) against r²SCAN+rVV10": {"on_each_member's_sign": {"agree": 4, "disagree": 0}, "on_each_pair's_order": {"agree": 5, "disagree": 0, "too_close_to_tell": 1}, "mean_difference": -0.0025, "mean_absolute_difference_as_percent_of_the_mean_size": 2.4, "mean_absolute_difference_in_changes_between_members_as_percent_of_their_mean_size": 21.1}, "rev-vdW-DF2 against r²SCAN+rVV10": {"on_each_member's_sign": {"agree": 4, "disagree": 0}, "on_each_pair's_order": {"agree": 5, "disagree": 0, "too_close_to_tell": 1}, "mean_difference": 0.398, "mean_absolute_difference_as_percent_of_the_mean_size": 16.8, "mean_absolute_difference_in_changes_between_members_as_percent_of_their_mean_size": 24.9}, "RPBE against r²SCAN+rVV10": {"on_each_member's_sign": {"agree": 4, "disagree": 0}, "on_each_pair's_order": {"agree": 6, "disagree": 0}, "mean_difference": 0.925, "mean_absolute_difference_as_percent_of_the_mean_size": 39.1, "mean_absolute_difference_in_changes_between_members_as_percent_of_their_mean_size": 9.2}}}, {"quantity": "the reaction energy, in eV"}]}